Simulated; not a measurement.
{"formula": "LiScVCl6", "space_group": "P-31c", "property": "refractive index and optical absorption", "method": {"name": "r²SCAN+U by independent particles, moved to HSE06's gap, without excitons, local fields, phonons or spin–orbit coupling", "program": "dft", "known_error": "We have no test on magnets, and in our tests on 54 other crystals with direct gaps over 1.2 eV, it missed the refractive index measured below the gap by 3% on average."}, "notes": ["In a magnet one shift for all transitions is crude, and those within an ion's own shell, which colour many such crystals, are missing.", "The onsets share the error of HSE06's gap. In our tests on 44 magnetic insulators of 3d metals, HSE06 missed the measured gap, mostly an edge of absorption, by 0.7 eV on average, and was usually too wide.", "Coordinates of k are in the reciprocal axes of the conventional cell.", "The remaining notes are on the crystal's structure and ground state.", "In our tests on five chlorides and bromides, the gap in r²SCAN with a U was up to 1.5 eV too narrow.", "r²SCAN+U can choose the wrong magnetic order, or give one to a crystal that really has none."], "caution": "The crystal's structure or ground state is in some doubt; see the notes after the results.", "values": {"refractive_index_at_long_wavelengths": 1.84, "electronic_permittivity": 3.39, "refractive_index_at_589_nm": 1.88, "refractive_index_at_589_nm_by_polarisation": {"across c": 1.91, "along c": 1.84}, "birefringence_at_long_wavelengths": 0.046, "birefringence_at_589_nm": 0.061, "abbe_number": 23, "onset_of_direct_absorption_at_1_per_μm_eV": 3.4, "onset_above_band_gap_eV": 0.16, "onset_of_direct_absorption_at_10_per_μm_eV": 3.48, "direct_absorption_at_589_nm_per_μm": 0, "efficiency_of_an_ideal_solar_cell_0.5_μm_thick_by_direct_absorption_percent": 1.3}, "structure": {"cell": {"a": 6.276, "c": 11.693}, "sites": [["Li", "2b", 0, 0, 0], ["Sc", "2c", "1/3", "2/3", 0.25], ["V", "2d", "2/3", "1/3", 0.25], ["Cl", "12i", -0.0004, 0.3447, 0.6292]], "relaxed_in": "r²SCAN+U (U = 1 eV on V)", "starting_structure": "a calculated one from the Alexandria database"}, "ground_state": {"method": "r²SCAN+U", "program": "dft", "energy_above_hull_meV_per_atom": 13, "magnetic_order": "ferromagnetic", "kind_of_order_is_decided_in_this_method": false}, "notes_on_the_results": {"notes": ["Every transition is moved up by 1.09 eV, which makes the least direct gap 3.40 eV, as in HSE06. The band gap in HSE06 is 3.24 eV, and without a phonon or the flip of a spin nothing is absorbed between the two.", "The transition across r²SCAN+U's least direct gap, at a point near k = (0.45, 0.05, 0.42), is weak: its Kane energy 2|p|²/m is 0.02 eV, as a mean over polarisations (0.03 across c and 0.00 along c). Several states lie at each end, and the Kane energy is summed over those at one end. The first transition at that point whose mean Kane energy is 1 eV or more lies 2.32 eV higher. But absorption is strong just above that gap, so the transition across the least direct gap doesn't describe the edge.", "The polarisations' onsets lie close together: their spread, from where one reaches 1 per μm to where all do, is 0.03 eV.", "Up to 10 eV, the mean ε₂, smoothed by 0.1 eV, has peaks of 1.5 at 3.6 eV, 0.26 at 5.0 eV, 2.4 at 5.8 eV and 4.7 at 8.0 eV.", "The remaining notes are on the crystal's structure and ground state.", "The magnetic order is undecided, since the lowest states are too close to rank with confidence."]}, "run_times": {"this_property": ["HSE06 single point with band energies (18 atoms, 32 k-points, bands at 2 k-points, spin-polarised): 80 s on 16 vCPUs (Intel Xeon).", "r²SCAN+U single point with independent-particle optics (18 atoms, 144 k-points, 167 bands, k·p interpolation between the k-points, spin-polarised): 38 s on 16 vCPUs (AMD EPYC).", "r²SCAN+U single point with independent-particle optics (18 atoms, 144 k-points, 1 k-point for the optics, 50 empty bands, spin-polarised): 44 s on 16 vCPUs (Intel Xeon).", "Together these used 43 vCPU-minutes."]}}